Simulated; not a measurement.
{"formula": "Nb2Co2AlSb", "space_group": "I-42d", "property": "spin–orbit splittings at the band edges", "method": {"name": "r²SCAN with spin–orbit coupling", "program": "dft", "known_error": "In our tests on 11 semiconductors with no atom heavier than tellurium, r²SCAN's split-off energies were typically 5% under the measured ones (in Carrier and Wei, arXiv:cond-mat/0403409), while its gaps are usually too narrow, and its spin splittings have had only one test against measurement (Sakano et al., arXiv:1205.3005)."}, "notes": ["The bands, and so the gap, were made self-consistent with spin–orbit coupling, with no atom moved.", "Coordinates of k are in the reciprocal axes of the conventional cell.", "The remaining notes are on the crystal's structure and ground state.", "r²SCAN puts the magnetic metals Cr, Fe and Co too low in energy beside many of their compounds, so one that has been made can seem unstable, most of all where that element is among its competing phases.", "In an intermetallic compound, boride, carbide or silicide of a transition metal, the gap in r²SCAN can be too wide as well as too narrow."], "structure": {"cell": {"a": 5.827, "c": 11.654}, "sites": [["Nb", "8c", 0, 0, 0.2434], ["Co", "8d", 0.2448, 0.25, 0.125], ["Al", "4a", 0, 0, 0], ["Sb", "4b", 0, 0, 0.5]], "relaxed_in": "r²SCAN", "starting_structure": "a calculated one from the Open Quantum Materials Database"}, "values": {"r²SCAN_gap_without_the_coupling_eV": 0.84, "r²SCAN_gap_with_the_coupling_eV": 0.83, "valence_top_at": "Γ", "conduction_bottom_at": "near k = (0, 0, 0.96)", "valence_spin_splitting_meV": 0, "valence_spin_splitting_coefficient_α_eV_Å": "under 0.05", "conduction_spin_splitting_meV": 0}, "ground_state": {"method": "r²SCAN", "program": "dft", "energy_above_hull_meV_per_atom": 40, "magnetic_order": "none"}, "notes_on_the_results": {"notes": ["Without the coupling, neither edge is a threefold level that lies clear of the other bands, so no split-off energy is given.", "Spins at the valence edge: the band's two branches lie within 1 meV of each other. Near Γ they have no splitting that is linear in k, or one with a coefficient under 0.05 eV Å. The fit gives about 0.018, which is too small to be resolved here.", "Spins at the conduction edge: the band's two branches lie within 1 meV of each other. The edge lies 0.022 Å⁻¹ from the zone-boundary point k = (0, 0, 1), where time reversal makes them meet, and 4.9 meV lower than the band there. That is more than the splitting, so the edge has been moved by something else, and no linear coefficient describes it."]}, "run_times": {"this_property": ["r²SCAN+SOC single point with band energies (12 atoms, 75 k-points, with a search for the band edges over many further k-points): 52 s on 16 vCPUs (AMD EPYC)."]}}